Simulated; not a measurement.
{"material": "amorphous B₀.₇Hf₀.₃O₁.₆₅ on GaN", "family": "amorphous insulators on GaN and silicon carbide", "design": {"channel": "GaN", "host": "B", "guest": "Hf", "share": 0.3, "nitrogen": 0}, "what": "one periodic stack of amorphous B₀.₇Hf₀.₃O₁.₆₅ and GaN(0001), with two interfaces", "formula": "Ga120Hf14B32H18N120O85", "method": "Quenched from the melt with the learned potential PET-MAD, and partly relaxed in r²SCAN with the channel's inner planes held. The barriers use this stack's line-up, HSE06 edges for the channel, and dielectric-dependent PBE0 edges for the vibrating glass. The channel is two mirrored halves, whose backs are capped with hydrogen and face each other across a gap.", "check_against_measurements": {"summary": "Barriers for holes were compared with 18 photoemission values from three groups, mostly of simple oxides on GaN. A change of insulator within one group's values was 0.63 eV off, against 1.03 eV for predicting no change, but among the metal oxides alone it was hardly better than predicting no change. Barriers for electrons failed the same check (1.6 eV off, no better than no change), and oxynitrides, the interface's own dipole and the other properties are unchecked.", "properties": {"barrier for holes": {"bar": "missed, with an error in a change of 0.63 eV, where 0.5 was allowed and predicting no change gives 1.03", "least_change_taken_as_resolved": "0.65 eV"}}, "failed": {"barrier for electrons": "an error in a change of 1.63 eV, against a bar of 0.50 and 1.60 for predicting no change"}}, "caveats": ["The hybrid's gaps of these glasses can miss those of real films by about 2 eV either way. Silica's is 9.9 eV against a measured 8.9 (Afanas'ev and Stesmans, 2000), and MgO's barriers on GaN are 2.3 eV for holes and 0.1 for electrons, against a measured 1.2 and 2.8 (Supardan and colleagues, 2019)."], "caution": "Some of these results are doubtful; see the notes after them.", "quench_ps": 13.8, "barriers_ev": {"electrons": 4.071, "holes": 1.165}, "r2scan_gap_at_one_k_point_ev": 1.47, "largest_force_left_ev_angstrom": 0.141, "structure_from_learned_potential": {"lattice_angstrom": [[9.567, 5.524, 0.0], [-9.567, 5.524, 0.0], [0.0, 0.0, 45.914]], "sites_fractional": [["Ga", 0.9982, 0.5031, 0.6081], ["Ga", 0.169, 0.8393, 0.6126], ["Ga", 0.0017, 0.9995, 0.6116], ["Ga", 0.1647, 0.3389, 0.6117], ["Ga", 0.3296, 0.6674, 0.6118], ["Ga", 0.3409, 0.1722, 0.6122], ["Ga", 0.4999, 0.5065, 0.6127], ["Ga", 0.6695, 0.8335, 0.613], ["Ga", 0.5021, 0.9994, 0.6095], ["Ga", 0.6623, 0.3358, 0.611], ["Ga", 0.8358, 0.666, 0.6072], ["Ga", 0.8328, 0.1687, 0.6043], ["N", 0.1647, 0.6713, 0.5965], ["N", 0.3367, 0.0036, 0.597], ["N", 0.169, 0.1703, 0.5992], ["N", 0.3316, 0.5023, 0.5975], ["N", 0.5032, 0.8317, 0.5976], ["N", 0.4984, 0.3399, 0.5971], ["N", 0.6686, 0.6688, 0.5971], ["N", 0.8358, 0.0026, 0.5975], ["N", 0.6663, 0.1692, 0.5968], ["N", 0.8279, 0.496, 0.5954], ["N", 0.0029, 0.8355, 0.5962], ["N", 0.9978, 0.3353, 0.5957], ["Ga", 0.1674, 0.6686, 0.5545], ["Ga", 0.333, 0.0002, 0.5547], ["Ga", 0.1676, 0.1674, 0.5555], ["Ga", 0.3336, 0.5006, 0.5551], ["Ga", 0.5004, 0.8322, 0.555], ["Ga", 0.4991, 0.3345, 0.5548], ["Ga", 0.6658, 0.6664, 0.5546], ["Ga", 0.8335, 0.9982, 0.5541], ["Ga", 0.6652, 0.1671, 0.5536], ["Ga", 0.8321, 0.4989, 0.5535], ["Ga", 0.0016, 0.8339, 0.5541], ["Ga", 0.0014, 0.3347, 0.5532], ["N", 0.0, 0.5, 0.5406], ["N", 0.1667, 0.8333, 0.5406], ["N", 0.0, 0.0, 0.5406], ["N", 0.1667, 0.3333, 0.5406], ["N", 0.3333, 0.6667, 0.5406], ["N", 0.3333, 0.1667, 0.5406], ["N", 0.5, 0.5, 0.5406], ["N", 0.6667, 0.8333, 0.5406], ["N", 0.5, 0.0, 0.5406], ["N", 0.6667, 0.3333, 0.5406], ["N", 0.8333, 0.6667, 0.5406], ["N", 0.8333, 0.1667, 0.5406], ["Ga", 0.0, 0.5, 0.498], ["Ga", 0.1667, 0.8333, 0.498], ["Ga", 0.0, 0.0, 0.498], ["Ga", 0.1667, 0.3333, 0.498], ["Ga", 0.3333, 0.6667, 0.498], ["Ga", 0.3333, 0.1667, 0.498], ["Ga", 0.5, 0.5, 0.498], ["Ga", 0.6667, 0.8333, 0.498], ["Ga", 0.5, 0.0, 0.498], ["Ga", 0.6667, 0.3333, 0.498], ["Ga", 0.8333, 0.6667, 0.498], ["Ga", 0.8333, 0.1667, 0.498], ["N", 0.1667, 0.6667, 0.484], ["N", 0.3333, 1.0, 0.484], ["N", 0.1667, 0.1667, 0.484], ["N", 0.3333, 0.5, 0.484], ["N", 0.5, 0.8333, 0.484], ["N", 0.5, 0.3333, 0.484], ["N", 0.6667, 0.6667, 0.484], ["N", 0.8333, 1.0, 0.484], ["N", 0.6667, 0.1667, 0.484], ["N", 0.8333, 0.5, 0.484], ["N", 0.0, 0.8333, 0.484], ["N", 1.0, 0.3333, 0.484], ["Ga", 0.1667, 0.6667, 0.4414], ["Ga", 0.3333, 1.0, 0.4414], ["Ga", 0.1667, 0.1667, 0.4414], ["Ga", 0.3333, 0.5, 0.4414], ["Ga", 0.5, 0.8333, 0.4414], ["Ga", 0.5, 0.3333, 0.4414], ["Ga", 0.6667, 0.6667, 0.4414], ["Ga", 0.8333, 1.0, 0.4414], ["Ga", 0.6667, 0.1667, 0.4414], ["Ga", 0.8333, 0.5, 0.4414], ["Ga", 0.0, 0.8333, 0.4414], ["Ga", 1.0, 0.3333, 0.4414], ["N", 0.0, 0.5, 0.4275], ["N", 0.1667, 0.8333, 0.4275], ["N", 0.0, 0.0, 0.4275], ["N", 0.1667, 0.3333, 0.4275], ["N", 0.3333, 0.6667, 0.4275], ["N", 0.3333, 0.1667, 0.4275], ["N", 0.5, 0.5, 0.4275], ["N", 0.6667, 0.8333, 0.4275], ["N", 0.5, 0.0, 0.4275], ["N", 0.6667, 0.3333, 0.4275], ["N", 0.8333, 0.6667, 0.4275], ["N", 0.8333, 0.1667, 0.4275], ["Ga", 0.0, 0.5, 0.3848], ["Ga", 0.1667, 0.8333, 0.3848], ["Ga", 0.0, 0.0, 0.3848], ["Ga", 0.1667, 0.3333, 0.3848], ["Ga", 0.3333, 0.6667, 0.3848], ["Ga", 0.3333, 0.1667, 0.3848], ["Ga", 0.5, 0.5, 0.3848], ["Ga", 0.6667, 0.8333, 0.3848], ["Ga", 0.5, 0.0, 0.3848], ["Ga", 0.6667, 0.3333, 0.3848], ["Ga", 0.8333, 0.6667, 0.3848], ["Ga", 0.8333, 0.1667, 0.3848], ["N", 0.1667, 0.6667, 0.3709], ["N", 0.3333, 1.0, 0.3709], ["N", 0.1667, 0.1667, 0.3709], ["N", 0.3333, 0.5, 0.3709], ["N", 0.5, 0.8333, 0.3709], ["N", 0.5, 0.3333, 0.3709], ["N", 0.6667, 0.6667, 0.3709], ["N", 0.8333, 1.0, 0.3709], ["N", 0.6667, 0.1667, 0.3709], ["N", 0.8333, 0.5, 0.3709], ["N", 0.0, 0.8333, 0.3709], ["N", 1.0, 0.3333, 0.3709], ["H", 0.3333, 1.0, 0.3487], ["H", 0.1667, 0.1667, 0.3487], ["H", 0.3333, 0.5, 0.3487], ["H", 0.5, 0.8333, 0.3487], ["H", 0.6667, 0.6667, 0.3487], ["H", 0.6667, 0.1667, 0.3487], ["H", 0.8333, 0.5, 0.3487], ["H", 0.0, 0.8333, 0.3487], ["H", 1.0, 0.3333, 0.3487], ["Ga", 0.993, 0.4986, 0.0011], ["Ga", 0.1659, 0.8339, 0.0036], ["Ga", 0.0057, 0.0061, 0.0017], ["Ga", 0.1639, 0.3368, 0.0004], ["Ga", 0.328, 0.6619, 0.0008], ["Ga", 0.337, 0.1658, 0.9979], ["Ga", 0.4941, 0.4977, 0.9993], ["Ga", 0.6674, 0.8329, 0.0005], ["Ga", 0.4961, 0.0001, 0.9995], ["Ga", 0.6666, 0.3348, 0.0005], ["Ga", 0.8319, 0.6717, 0.003], ["Ga", 0.8356, 0.1696, 0.0012], ["N", 0.1622, 0.6653, 0.0144], ["N", 0.3301, 0.9992, 0.015], ["N", 0.1725, 0.1727, 0.0131], ["N", 0.33, 0.4991, 0.015], ["N", 0.4981, 0.8317, 0.0124], ["N", 0.4999, 0.3344, 0.0134], ["N", 0.6624, 0.6638, 0.014], ["N", 0.8352, 0.0008, 0.0142], ["N", 0.6659, 0.166, 0.0136], ["N", 0.8315, 0.505, 0.0147], ["N", 0.999, 0.8353, 0.0158], ["N", 0.9996, 0.3383, 0.0153], ["Ga", 0.1661, 0.666, 0.057], ["Ga", 0.3335, 0.0009, 0.057], ["Ga", 0.1687, 0.1682, 0.0561], ["Ga", 0.333, 0.4995, 0.0568], ["Ga", 0.4997, 0.8333, 0.056], ["Ga", 0.4998, 0.3335, 0.056], ["Ga", 0.6652, 0.6656, 0.0568], ["Ga", 0.8338, 0.0002, 0.0567], ["Ga", 0.6665, 0.1665, 0.0563], ["Ga", 0.8331, 0.5003, 0.0571], ["Ga", 0.9999, 0.8337, 0.0578], ["Ga", 0.0005, 0.3342, 0.0571], ["N", 0.0, 0.5, 0.0705], ["N", 0.1667, 0.8333, 0.0705], ["N", 0.0, 0.0, 0.0705], ["N", 0.1667, 0.3333, 0.0705], ["N", 0.3333, 0.6667, 0.0705], ["N", 0.3333, 0.1667, 0.0705], ["N", 0.5, 0.5, 0.0705], ["N", 0.6667, 0.8333, 0.0705], ["N", 0.5, 0.0, 0.0705], ["N", 0.6667, 0.3333, 0.0705], ["N", 0.8333, 0.6667, 0.0705], ["N", 0.8333, 0.1667, 0.0705], ["Ga", 0.0, 0.5, 0.1131], ["Ga", 0.1667, 0.8333, 0.1131], ["Ga", 0.0, 0.0, 0.1131], ["Ga", 0.1667, 0.3333, 0.1131], ["Ga", 0.3333, 0.6667, 0.1131], ["Ga", 0.3333, 0.1667, 0.1131], ["Ga", 0.5, 0.5, 0.1131], ["Ga", 0.6667, 0.8333, 0.1131], ["Ga", 0.5, 0.0, 0.1131], ["Ga", 0.6667, 0.3333, 0.1131], ["Ga", 0.8333, 0.6667, 0.1131], ["Ga", 0.8333, 0.1667, 0.1131], ["N", 0.1667, 0.6667, 0.1271], ["N", 0.3333, 1.0, 0.1271], ["N", 0.1667, 0.1667, 0.1271], ["N", 0.3333, 0.5, 0.1271], ["N", 0.5, 0.8333, 0.1271], ["N", 0.5, 0.3333, 0.1271], ["N", 0.6667, 0.6667, 0.1271], ["N", 0.8333, 1.0, 0.1271], ["N", 0.6667, 0.1667, 0.1271], ["N", 0.8333, 0.5, 0.1271], ["N", 0.0, 0.8333, 0.1271], ["N", 1.0, 0.3333, 0.1271], ["Ga", 0.1667, 0.6667, 0.1697], ["Ga", 0.3333, 1.0, 0.1697], ["Ga", 0.1667, 0.1667, 0.1697], ["Ga", 0.3333, 0.5, 0.1697], ["Ga", 0.5, 0.8333, 0.1697], ["Ga", 0.5, 0.3333, 0.1697], ["Ga", 0.6667, 0.6667, 0.1697], ["Ga", 0.8333, 1.0, 0.1697], ["Ga", 0.6667, 0.1667, 0.1697], ["Ga", 0.8333, 0.5, 0.1697], ["Ga", 0.0, 0.8333, 0.1697], ["Ga", 1.0, 0.3333, 0.1697], ["N", 0.0, 0.5, 0.1836], ["N", 0.1667, 0.8333, 0.1836], ["N", 0.0, 0.0, 0.1836], ["N", 0.1667, 0.3333, 0.1836], ["N", 0.3333, 0.6667, 0.1836], ["N", 0.3333, 0.1667, 0.1836], ["N", 0.5, 0.5, 0.1836], ["N", 0.6667, 0.8333, 0.1836], ["N", 0.5, 0.0, 0.1836], ["N", 0.6667, 0.3333, 0.1836], ["N", 0.8333, 0.6667, 0.1836], ["N", 0.8333, 0.1667, 0.1836], ["Ga", 0.0, 0.5, 0.2263], ["Ga", 0.1667, 0.8333, 0.2263], ["Ga", 0.0, 0.0, 0.2263], ["Ga", 0.1667, 0.3333, 0.2263], ["Ga", 0.3333, 0.6667, 0.2263], ["Ga", 0.3333, 0.1667, 0.2263], ["Ga", 0.5, 0.5, 0.2263], ["Ga", 0.6667, 0.8333, 0.2263], ["Ga", 0.5, 0.0, 0.2263], ["Ga", 0.6667, 0.3333, 0.2263], ["Ga", 0.8333, 0.6667, 0.2263], ["Ga", 0.8333, 0.1667, 0.2263], ["N", 0.1667, 0.6667, 0.2402], ["N", 0.3333, 1.0, 0.2402], ["N", 0.1667, 0.1667, 0.2402], ["N", 0.3333, 0.5, 0.2402], ["N", 0.5, 0.8333, 0.2402], ["N", 0.5, 0.3333, 0.2402], ["N", 0.6667, 0.6667, 0.2402], ["N", 0.8333, 1.0, 0.2402], ["N", 0.6667, 0.1667, 0.2402], ["N", 0.8333, 0.5, 0.2402], ["N", 0.0, 0.8333, 0.2402], ["N", 1.0, 0.3333, 0.2402], ["H", 0.3333, 1.0, 0.2624], ["H", 0.1667, 0.1667, 0.2624], ["H", 0.3333, 0.5, 0.2624], ["H", 0.5, 0.8333, 0.2624], ["H", 0.6667, 0.6667, 0.2624], ["H", 0.6667, 0.1667, 0.2624], ["H", 0.8333, 0.5, 0.2624], ["H", 0.0, 0.8333, 0.2624], ["H", 1.0, 0.3333, 0.2624], ["O", 0.5872, 0.9666, 0.7646], ["B", 0.5958, 0.0025, 0.6735], ["B", 0.5141, 0.2282, 0.6643], ["O", 0.2306, 0.6775, 0.7046], ["B", 0.9289, 0.5942, 0.6624], ["B", 0.5167, 0.1942, 0.8942], ["O", 0.2981, 0.6829, 0.6497], ["O", 0.2068, 0.3397, 0.7503], ["O", 0.4709, 0.4449, 0.7756], ["B", 0.8007, 0.8238, 0.9479], ["Hf", 0.1422, 0.6516, 0.9366], ["O", 0.6382, 0.319, 0.768], ["O", 0.1603, 0.1384, 0.721], ["O", 0.1525, 0.3665, 0.6976], ["O", 0.8131, 0.4209, 0.9165], ["O", 0.708, 0.8057, 0.7999], ["O", 0.0271, 0.1433, 0.7738], ["O", 0.289, 0.7186, 0.7558], ["O", 0.4253, 0.6938, 0.9165], ["B", 0.021, 0.8526, 0.9592], ["B", 0.0004, 0.2381, 0.9483], ["O", 0.5854, 0.6582, 0.8519], ["B", 0.0185, 0.1211, 0.8043], ["B", 0.4409, 0.0924, 0.7111], ["O", 0.3784, 0.1614, 0.9596], ["O", 0.5206, 0.9129, 0.6949], ["O", 0.9709, 0.5106, 0.6476], ["O", 0.5803, 0.6954, 0.7599], ["Hf", 0.5304, 0.6018, 0.8056], ["O", 0.7227, 0.1321, 0.7279], ["Hf", 0.0161, 0.9745, 0.7458], ["O", 0.3881, 0.6491, 0.8053], ["O", 0.0646, 0.2416, 0.8205], ["O", 0.858, 0.8891, 0.9216], ["B", 0.6114, 0.2551, 0.8474], ["O", 0.7051, 0.4002, 0.8479], ["B", 0.7053, 0.804, 0.7696], ["O", 0.9993, 0.7894, 0.8479], ["O", 0.4671, 0.9997, 0.961], ["O", 0.5188, 0.4177, 0.8262], ["B", 0.1628, 0.3205, 0.6713], ["O", 0.3804, 0.1634, 0.6521], ["O", 0.1049, 0.8906, 0.7668], ["Hf", 0.4733, 0.2708, 0.7914], ["B", 0.4058, 0.3549, 0.8965], ["O", 0.7453, 0.6052, 0.8204], ["O", 0.6621, 0.6246, 0.6909], ["B", 0.599, 0.053, 0.7427], ["O", 0.1117, 0.8005, 0.9615], ["O", 0.883, 0.3214, 0.6992], ["O", 0.1924, 0.8784, 0.6526], ["O", 0.2826, 0.2963, 0.9125], ["O", 0.2829, 0.1163, 0.7808], ["O", 0.1415, 0.9581, 0.9033], ["O", 0.4559, 0.5027, 0.9611], ["Hf", 0.0608, 0.4809, 0.687], ["B", 0.2324, 0.973, 0.7806], ["O", 0.1366, 0.3289, 0.9598], ["B", 0.571, 0.62, 0.8795], ["O", 0.0029, 0.6409, 0.9028], ["O", 0.4831, 0.857, 0.8786], ["O", 0.4818, 0.1158, 0.9183], ["O", 0.4741, 0.2914, 0.888], ["B", 0.2099, 0.6484, 0.7343], ["B", 0.0769, 0.4326, 0.8836], ["O", 0.9993, 0.9604, 0.6506], ["O", 0.7186, 0.5259, 0.7405], ["O", 0.3078, 0.9958, 0.7013], ["B", 0.7759, 0.1899, 0.7013], ["Hf", 0.8314, 0.7914, 0.6743], ["O", 0.8144, 0.88, 0.7521], ["O", 0.483, 0.0693, 0.7371], ["O", 0.633, 0.316, 0.65], ["B", 0.7442, 0.4371, 0.7558], ["O", 0.7139, 0.8401, 0.6515], ["B", 0.7828, 0.8262, 0.8964], ["O", 0.8336, 0.897, 0.8717], ["B", 0.5246, 0.5783, 0.6789], ["B", 0.6619, 0.4764, 0.8322], ["O", 0.7017, 0.3589, 0.9616], ["B", 0.918, 0.499, 0.8975], ["Hf", 0.17, 0.0407, 0.6783], ["O", 0.9635, 0.614, 0.69], ["O", 0.863, 0.658, 0.6479], ["Hf", 0.5395, 0.5265, 0.7335], ["O", 0.9983, 0.3374, 0.7689], ["O", 0.9585, 0.4369, 0.8768], ["O", 0.5295, 0.2003, 0.6931], ["O", 0.1967, 0.2225, 0.6647], ["O", 0.1439, 0.4934, 0.9101], ["O", 0.1078, 0.156, 0.8637], ["O", 0.987, 0.8999, 0.704], ["B", 0.439, 0.8957, 0.8532], ["O", 0.3014, 0.9179, 0.7935], ["O", 0.4396, 0.5706, 0.7006], ["Hf", 0.8445, 0.8128, 0.834], ["O", 0.263, 0.6138, 0.9625], ["O", 0.88, 0.1892, 0.9631], ["O", 0.9709, 0.9921, 0.8135], ["O", 0.6725, 0.6935, 0.9002], ["O", 0.315, 0.8983, 0.8551], ["O", 0.5943, 0.181, 0.873], ["Hf", 0.0991, 0.1102, 0.9042], ["B", 0.4414, 0.0948, 0.9471], ["O", 0.7295, 0.1116, 0.6754], ["O", 0.8731, 0.7529, 0.9599], ["Hf", 0.328, 0.833, 0.676], ["O", 0.2773, 0.7875, 0.9077], ["O", 0.4525, 0.4964, 0.8921], ["O", 0.5096, 0.9857, 0.6494], ["O", 0.506, 0.9106, 0.8285], ["O", 0.1305, 0.3789, 0.8644], ["O", 0.9562, 0.4994, 0.9594], ["O", 0.3897, 0.3272, 0.7246], ["O", 0.9949, 0.195, 0.9205], ["Hf", 0.1423, 0.8243, 0.8763], ["B", 0.4015, 0.7837, 0.901], ["O", 0.1222, 0.3773, 0.6487], ["B", 0.0824, 0.2838, 0.7635], ["B", 0.0983, 0.2582, 0.8494], ["B", 0.2547, 0.2737, 0.7309], ["O", 0.4891, 0.5306, 0.6513], ["O", 0.0573, 0.988, 0.9628], ["Hf", 0.422, 0.8359, 0.789], ["Hf", 0.3293, 0.5002, 0.9323], ["B", 0.9821, 0.4395, 0.7557], ["O", 0.5368, 0.1933, 0.8236], ["B", 0.8198, 0.4237, 0.9464], ["O", 0.8794, 0.4653, 0.7614], ["O", 0.082, 0.5206, 0.7349], ["O", 0.701, 0.8312, 0.9616]]}, "structure_after_r2scan": {"lattice_angstrom": [[9.567, 5.524, 0.0], [-9.567, 5.524, 0.0], [0.0, 0.0, 45.914]], "sites_fractional": [["Ga", 0.998, 0.5016, 0.6083], ["Ga", 0.168, 0.8369, 0.6128], ["Ga", 0.0008, 0.9972, 0.6122], ["Ga", 0.1644, 0.3365, 0.612], ["Ga", 0.329, 0.6652, 0.612], ["Ga", 0.3402, 0.1701, 0.6125], ["Ga", 0.5, 0.5043, 0.6124], ["Ga", 0.6692, 0.8312, 0.6132], ["Ga", 0.5, 0.9964, 0.6099], ["Ga", 0.6616, 0.3335, 0.6111], ["Ga", 0.8354, 0.6644, 0.6078], ["Ga", 0.8326, 0.1673, 0.6053], ["N", 0.1644, 0.6697, 0.5966], ["N", 0.3356, 0.0016, 0.5971], ["N", 0.1684, 0.1682, 0.5993], ["N", 0.3311, 0.5003, 0.5975], ["N", 0.5025, 0.8296, 0.5976], ["N", 0.4979, 0.3375, 0.597], ["N", 0.6687, 0.667, 0.597], ["N", 0.8356, 0.0013, 0.5977], ["N", 0.6654, 0.1666, 0.597], ["N", 0.8275, 0.4945, 0.5956], ["N", 0.0021, 0.8336, 0.5963], ["N", 0.9976, 0.334, 0.5958], ["Ga", 0.1674, 0.6685, 0.5547], ["Ga", 0.3329, 0.0, 0.5549], ["Ga", 0.1675, 0.167, 0.5558], ["Ga", 0.3334, 0.5005, 0.5552], ["Ga", 0.5003, 0.832, 0.5552], ["Ga", 0.499, 0.3342, 0.5549], ["Ga", 0.6661, 0.6663, 0.5548], ["Ga", 0.8336, 0.9983, 0.5545], ["Ga", 0.6652, 0.1668, 0.554], ["Ga", 0.832, 0.4989, 0.5538], ["Ga", 0.0014, 0.8337, 0.5545], ["Ga", 0.0011, 0.3344, 0.5535], ["N", 0.0, 0.5, 0.5406], ["N", 0.1667, 0.8333, 0.5406], ["N", 0.0, 0.0, 0.5406], ["N", 0.1667, 0.3333, 0.5406], ["N", 0.3333, 0.6667, 0.5406], ["N", 0.3333, 0.1667, 0.5406], ["N", 0.5, 0.5, 0.5406], ["N", 0.6667, 0.8333, 0.5406], ["N", 0.5, 0.0, 0.5406], ["N", 0.6667, 0.3333, 0.5406], ["N", 0.8333, 0.6667, 0.5406], ["N", 0.8333, 0.1667, 0.5406], ["Ga", 0.0, 0.5, 0.498], ["Ga", 0.1667, 0.8333, 0.498], ["Ga", 0.0, 0.0, 0.498], ["Ga", 0.1667, 0.3333, 0.498], ["Ga", 0.3333, 0.6667, 0.498], ["Ga", 0.3333, 0.1667, 0.498], ["Ga", 0.5, 0.5, 0.498], ["Ga", 0.6667, 0.8333, 0.498], ["Ga", 0.5, 0.0, 0.498], ["Ga", 0.6667, 0.3333, 0.498], ["Ga", 0.8333, 0.6667, 0.498], ["Ga", 0.8333, 0.1667, 0.498], ["N", 0.1667, 0.6667, 0.484], ["N", 0.3333, 1.0, 0.484], ["N", 0.1667, 0.1667, 0.484], ["N", 0.3333, 0.5, 0.484], ["N", 0.5, 0.8333, 0.484], ["N", 0.5, 0.3333, 0.484], ["N", 0.6667, 0.6667, 0.484], ["N", 0.8333, 1.0, 0.484], ["N", 0.6667, 0.1667, 0.484], ["N", 0.8333, 0.5, 0.484], ["N", 0.0, 0.8333, 0.484], ["N", 1.0, 0.3333, 0.484], ["Ga", 0.1667, 0.6667, 0.4414], ["Ga", 0.3333, 1.0, 0.4414], ["Ga", 0.1667, 0.1667, 0.4414], ["Ga", 0.3333, 0.5, 0.4414], ["Ga", 0.5, 0.8333, 0.4414], ["Ga", 0.5, 0.3333, 0.4414], ["Ga", 0.6667, 0.6667, 0.4414], ["Ga", 0.8333, 1.0, 0.4414], ["Ga", 0.6667, 0.1667, 0.4414], ["Ga", 0.8333, 0.5, 0.4414], ["Ga", 0.0, 0.8333, 0.4414], ["Ga", 1.0, 0.3333, 0.4414], ["N", 0.0, 0.5, 0.4275], ["N", 0.1667, 0.8333, 0.4275], ["N", 0.0, 0.0, 0.4275], ["N", 0.1667, 0.3333, 0.4275], ["N", 0.3333, 0.6667, 0.4275], ["N", 0.3333, 0.1667, 0.4275], ["N", 0.5, 0.5, 0.4275], ["N", 0.6667, 0.8333, 0.4275], ["N", 0.5, 0.0, 0.4275], ["N", 0.6667, 0.3333, 0.4275], ["N", 0.8333, 0.6667, 0.4275], ["N", 0.8333, 0.1667, 0.4275], ["Ga", 0.0, 0.5, 0.3848], ["Ga", 0.1667, 0.8333, 0.3848], ["Ga", 0.0, 0.0, 0.3848], ["Ga", 0.1667, 0.3333, 0.3848], ["Ga", 0.3333, 0.6667, 0.3848], ["Ga", 0.3333, 0.1667, 0.3848], ["Ga", 0.5, 0.5, 0.3848], ["Ga", 0.6667, 0.8333, 0.3848], ["Ga", 0.5, 0.0, 0.3848], ["Ga", 0.6667, 0.3333, 0.3848], ["Ga", 0.8333, 0.6667, 0.3848], ["Ga", 0.8333, 0.1667, 0.3848], ["N", 0.1667, 0.6667, 0.3709], ["N", 0.3333, 1.0, 0.3709], ["N", 0.1667, 0.1667, 0.3709], ["N", 0.3333, 0.5, 0.3709], ["N", 0.5, 0.8333, 0.3709], ["N", 0.5, 0.3333, 0.3709], ["N", 0.6667, 0.6667, 0.3709], ["N", 0.8333, 1.0, 0.3709], ["N", 0.6667, 0.1667, 0.3709], ["N", 0.8333, 0.5, 0.3709], ["N", 0.0, 0.8333, 0.3709], ["N", 1.0, 0.3333, 0.3709], ["H", 0.3333, 1.0, 0.3487], ["H", 0.1667, 0.1667, 0.3487], ["H", 0.3333, 0.5, 0.3487], ["H", 0.5, 0.8333, 0.3487], ["H", 0.6667, 0.6667, 0.3487], ["H", 0.6667, 0.1667, 0.3487], ["H", 0.8333, 0.5, 0.3487], ["H", 0.0, 0.8333, 0.3487], ["H", 1.0, 0.3333, 0.3487], ["Ga", 0.9942, 0.4973, 0.0006], ["Ga", 0.1678, 0.8325, 0.0029], ["Ga", 0.0082, 0.0049, 0.001], ["Ga", 0.166, 0.3361, 0.0002], ["Ga", 0.3298, 0.6604, 0.0003], ["Ga", 0.3389, 0.1644, 0.9976], ["Ga", 0.4962, 0.4968, 0.9993], ["Ga", 0.6694, 0.8321, 0.9999], ["Ga", 0.4988, 0.9994, 0.9996], ["Ga", 0.6686, 0.3339, 0.0003], ["Ga", 0.8335, 0.671, 0.0023], ["Ga", 0.8381, 0.1691, 0.0003], ["N", 0.1637, 0.6641, 0.0141], ["N", 0.3319, 0.9979, 0.0149], ["N", 0.1741, 0.1714, 0.013], ["N", 0.3319, 0.4982, 0.015], ["N", 0.5, 0.8305, 0.0123], ["N", 0.5015, 0.3327, 0.0133], ["N", 0.6647, 0.6635, 0.014], ["N", 0.8375, 0.0002, 0.0137], ["N", 0.6687, 0.1654, 0.0136], ["N", 0.8334, 0.5049, 0.0145], ["N", 0.001, 0.8346, 0.0155], ["N", 0.0014, 0.3376, 0.0151], ["Ga", 0.1661, 0.6658, 0.0568], ["Ga", 0.3335, 0.0007, 0.0568], ["Ga", 0.1687, 0.1679, 0.056], ["Ga", 0.333, 0.4994, 0.0567], ["Ga", 0.4999, 0.8331, 0.0558], ["Ga", 0.4999, 0.3332, 0.0559], ["Ga", 0.6657, 0.6657, 0.0566], ["Ga", 0.8341, 0.0003, 0.0564], ["Ga", 0.667, 0.1664, 0.0562], ["Ga", 0.8333, 0.5005, 0.0569], ["Ga", 0.0001, 0.8337, 0.0575], ["Ga", 0.0005, 0.334, 0.0569], ["N", 0.0, 0.5, 0.0705], ["N", 0.1667, 0.8333, 0.0705], ["N", 0.0, 0.0, 0.0705], ["N", 0.1667, 0.3333, 0.0705], ["N", 0.3333, 0.6667, 0.0705], ["N", 0.3333, 0.1667, 0.0705], ["N", 0.5, 0.5, 0.0705], ["N", 0.6667, 0.8333, 0.0705], ["N", 0.5, 0.0, 0.0705], ["N", 0.6667, 0.3333, 0.0705], ["N", 0.8333, 0.6667, 0.0705], ["N", 0.8333, 0.1667, 0.0705], ["Ga", 0.0, 0.5, 0.1131], ["Ga", 0.1667, 0.8333, 0.1131], ["Ga", 0.0, 0.0, 0.1131], ["Ga", 0.1667, 0.3333, 0.1131], ["Ga", 0.3333, 0.6667, 0.1131], ["Ga", 0.3333, 0.1667, 0.1131], ["Ga", 0.5, 0.5, 0.1131], ["Ga", 0.6667, 0.8333, 0.1131], ["Ga", 0.5, 0.0, 0.1131], ["Ga", 0.6667, 0.3333, 0.1131], ["Ga", 0.8333, 0.6667, 0.1131], ["Ga", 0.8333, 0.1667, 0.1131], ["N", 0.1667, 0.6667, 0.1271], ["N", 0.3333, 1.0, 0.1271], ["N", 0.1667, 0.1667, 0.1271], ["N", 0.3333, 0.5, 0.1271], ["N", 0.5, 0.8333, 0.1271], ["N", 0.5, 0.3333, 0.1271], ["N", 0.6667, 0.6667, 0.1271], ["N", 0.8333, 1.0, 0.1271], ["N", 0.6667, 0.1667, 0.1271], ["N", 0.8333, 0.5, 0.1271], ["N", 0.0, 0.8333, 0.1271], ["N", 1.0, 0.3333, 0.1271], ["Ga", 0.1667, 0.6667, 0.1697], ["Ga", 0.3333, 1.0, 0.1697], ["Ga", 0.1667, 0.1667, 0.1697], ["Ga", 0.3333, 0.5, 0.1697], ["Ga", 0.5, 0.8333, 0.1697], ["Ga", 0.5, 0.3333, 0.1697], ["Ga", 0.6667, 0.6667, 0.1697], ["Ga", 0.8333, 1.0, 0.1697], ["Ga", 0.6667, 0.1667, 0.1697], ["Ga", 0.8333, 0.5, 0.1697], ["Ga", 0.0, 0.8333, 0.1697], ["Ga", 1.0, 0.3333, 0.1697], ["N", 0.0, 0.5, 0.1836], ["N", 0.1667, 0.8333, 0.1836], ["N", 0.0, 0.0, 0.1836], ["N", 0.1667, 0.3333, 0.1836], ["N", 0.3333, 0.6667, 0.1836], ["N", 0.3333, 0.1667, 0.1836], ["N", 0.5, 0.5, 0.1836], ["N", 0.6667, 0.8333, 0.1836], ["N", 0.5, 0.0, 0.1836], ["N", 0.6667, 0.3333, 0.1836], ["N", 0.8333, 0.6667, 0.1836], ["N", 0.8333, 0.1667, 0.1836], ["Ga", 0.0, 0.5, 0.2263], ["Ga", 0.1667, 0.8333, 0.2263], ["Ga", 0.0, 0.0, 0.2263], ["Ga", 0.1667, 0.3333, 0.2263], ["Ga", 0.3333, 0.6667, 0.2263], ["Ga", 0.3333, 0.1667, 0.2263], ["Ga", 0.5, 0.5, 0.2263], ["Ga", 0.6667, 0.8333, 0.2263], ["Ga", 0.5, 0.0, 0.2263], ["Ga", 0.6667, 0.3333, 0.2263], ["Ga", 0.8333, 0.6667, 0.2263], ["Ga", 0.8333, 0.1667, 0.2263], ["N", 0.1667, 0.6667, 0.2402], ["N", 0.3333, 1.0, 0.2402], ["N", 0.1667, 0.1667, 0.2402], ["N", 0.3333, 0.5, 0.2402], ["N", 0.5, 0.8333, 0.2402], ["N", 0.5, 0.3333, 0.2402], ["N", 0.6667, 0.6667, 0.2402], ["N", 0.8333, 1.0, 0.2402], ["N", 0.6667, 0.1667, 0.2402], ["N", 0.8333, 0.5, 0.2402], ["N", 0.0, 0.8333, 0.2402], ["N", 1.0, 0.3333, 0.2402], ["H", 0.3333, 1.0, 0.2624], ["H", 0.1667, 0.1667, 0.2624], ["H", 0.3333, 0.5, 0.2624], ["H", 0.5, 0.8333, 0.2624], ["H", 0.6667, 0.6667, 0.2624], ["H", 0.6667, 0.1667, 0.2624], ["H", 0.8333, 0.5, 0.2624], ["H", 0.0, 0.8333, 0.2624], ["H", 1.0, 0.3333, 0.2624], ["O", 0.5829, 0.95, 0.7631], ["B", 0.5871, 0.988, 0.6731], ["B", 0.5129, 0.2232, 0.6643], ["O", 0.2203, 0.6651, 0.7057], ["B", 0.9236, 0.5875, 0.6629], ["B", 0.5161, 0.1844, 0.8936], ["O", 0.2955, 0.6769, 0.6499], ["O", 0.1955, 0.323, 0.7507], ["O", 0.4545, 0.4275, 0.7746], ["B", 0.8032, 0.8212, 0.9472], ["Hf", 0.1449, 0.6445, 0.9359], ["O", 0.6172, 0.2969, 0.7706], ["O", 0.1475, 0.1277, 0.7202], ["O", 0.149, 0.3605, 0.6979], ["O", 0.815, 0.4026, 0.9166], ["O", 0.707, 0.792, 0.7999], ["O", 0.0214, 0.128, 0.7757], ["O", 0.2815, 0.6951, 0.7566], ["O", 0.4303, 0.6897, 0.9164], ["B", 0.0245, 0.8489, 0.9581], ["B", 0.0072, 0.2334, 0.9479], ["O", 0.5989, 0.6485, 0.8515], ["B", 0.0182, 0.0989, 0.8058], ["B", 0.4393, 0.0865, 0.7109], ["O", 0.3752, 0.1533, 0.9592], ["O", 0.5138, 0.8979, 0.6945], ["O", 0.969, 0.5072, 0.6476], ["O", 0.5847, 0.6801, 0.7596], ["Hf", 0.5273, 0.5863, 0.8048], ["O", 0.7189, 0.1185, 0.7268], ["Hf", 0.0224, 0.9617, 0.7472], ["O", 0.3898, 0.6391, 0.8062], ["O", 0.0687, 0.2167, 0.8232], ["O", 0.861, 0.8872, 0.9211], ["B", 0.5808, 0.2229, 0.8442], ["O", 0.6883, 0.3623, 0.842], ["B", 0.7089, 0.7897, 0.7696], ["O", 0.9851, 0.7597, 0.8492], ["O", 0.4724, 0.9984, 0.961], ["O", 0.5074, 0.3999, 0.8244], ["B", 0.1603, 0.315, 0.6716], ["O", 0.3793, 0.1585, 0.6521], ["O", 0.0949, 0.8487, 0.7635], ["Hf", 0.4427, 0.2451, 0.7895], ["B", 0.4216, 0.3545, 0.8976], ["O", 0.7382, 0.5805, 0.8183], ["O", 0.6601, 0.6182, 0.6909], ["B", 0.5957, 0.0399, 0.7419], ["O", 0.1138, 0.7955, 0.9612], ["O", 0.876, 0.3059, 0.6971], ["O", 0.1873, 0.8697, 0.6527], ["O", 0.2982, 0.2911, 0.9133], ["O", 0.2503, 0.0835, 0.7751], ["O", 0.1343, 0.9338, 0.9048], ["O", 0.4615, 0.5002, 0.9611], ["Hf", 0.0516, 0.4698, 0.6874], ["B", 0.2187, 0.9428, 0.777], ["O", 0.1428, 0.3251, 0.9598], ["B", 0.5805, 0.6132, 0.8794], ["O", 0.0039, 0.6204, 0.902], ["O", 0.481, 0.8453, 0.8771], ["O", 0.4748, 0.1039, 0.9176], ["O", 0.5019, 0.3025, 0.8902], ["B", 0.1977, 0.63, 0.7352], ["B", 0.082, 0.4137, 0.8845], ["O", 0.9966, 0.957, 0.651], ["O", 0.7015, 0.4921, 0.7391], ["O", 0.3058, 0.9912, 0.7013], ["B", 0.7698, 0.1746, 0.7001], ["Hf", 0.829, 0.7867, 0.6753], ["O", 0.8201, 0.8665, 0.7527], ["O", 0.4817, 0.06, 0.7366], ["O", 0.6316, 0.3121, 0.65], ["B", 0.7254, 0.408, 0.7565], ["O", 0.712, 0.8332, 0.6514], ["B", 0.7879, 0.822, 0.8958], ["O", 0.8345, 0.8872, 0.8706], ["B", 0.5229, 0.5684, 0.6788], ["B", 0.6506, 0.4495, 0.8287], ["O", 0.7023, 0.3525, 0.9615], ["B", 0.9201, 0.4776, 0.8974], ["Hf", 0.1665, 0.0362, 0.6789], ["O", 0.953, 0.6012, 0.6908], ["O", 0.8612, 0.6549, 0.6484], ["Hf", 0.5313, 0.5085, 0.7331], ["O", 0.9935, 0.3242, 0.771], ["O", 0.9612, 0.4131, 0.8776], ["O", 0.5288, 0.1942, 0.6931], ["O", 0.1966, 0.2191, 0.6646], ["O", 0.1509, 0.484, 0.9103], ["O", 0.1217, 0.1367, 0.8666], ["O", 0.9873, 0.8902, 0.7044], ["B", 0.4329, 0.8797, 0.8518], ["O", 0.3031, 0.9092, 0.7908], ["O", 0.434, 0.554, 0.7002], ["Hf", 0.8352, 0.7885, 0.834], ["O", 0.266, 0.6094, 0.9623], ["O", 0.8859, 0.1896, 0.9623], ["O", 0.9742, 0.9677, 0.8134], ["O", 0.6795, 0.6876, 0.9004], ["O", 0.3013, 0.8666, 0.8531], ["O", 0.5685, 0.1522, 0.8703], ["Hf", 0.115, 0.1007, 0.9078], ["B", 0.4411, 0.0886, 0.9467], ["O", 0.722, 0.0959, 0.6743], ["O", 0.8763, 0.751, 0.9593], ["Hf", 0.319, 0.8209, 0.6771], ["O", 0.2795, 0.7795, 0.9077], ["O", 0.4592, 0.4928, 0.8917], ["O", 0.5001, 0.9757, 0.6496], ["O", 0.5046, 0.9059, 0.8272], ["O", 0.1363, 0.3562, 0.8666], ["O", 0.9572, 0.4933, 0.9592], ["O", 0.3781, 0.3091, 0.7248], ["O", 0.0057, 0.1867, 0.9206], ["Hf", 0.1351, 0.8048, 0.8758], ["B", 0.4033, 0.7761, 0.9003], ["O", 0.1183, 0.3708, 0.6489], ["B", 0.0742, 0.2672, 0.7653], ["B", 0.1052, 0.2345, 0.8519], ["B", 0.2431, 0.2597, 0.7309], ["O", 0.4901, 0.5239, 0.6509], ["O", 0.0608, 0.9852, 0.962], ["Hf", 0.4198, 0.8217, 0.7881], ["Hf", 0.3363, 0.4962, 0.9318], ["B", 0.9701, 0.4201, 0.7569], ["O", 0.4864, 0.1607, 0.8232], ["B", 0.821, 0.4134, 0.9464], ["O", 0.8581, 0.4309, 0.7622], ["O", 0.0667, 0.5055, 0.7359], ["O", 0.7037, 0.8284, 0.9611]]}, "definitions": "The barrier for holes is the channel's valence edge less the insulator's, and that for electrons is the insulator's conduction edge less the channel's. By our own rule, the glass's valence edge passes over one filled level for every 20 anions, which in oxides usually puts it 0.2 to 0.7 eV under the highest, and with nitrogen can put it further. Its conduction edge passes over up to as many empty levels that are spread over fewer than ten atoms.", "notes_on_the_results": {"known_limit": "Against 12 measured cases on GaN and SiC, ten of this method's conduction edges were within about 0.8 eV, as often high as low. MgO's was about 3 eV too low, and that of an oxide of Al and Ti 1.5 eV too high. So a change in the barrier for electrons between insulators was no better than predicting none. "}, "run_times": ["r²SCAN and HSE06 on the channel's crystal (4 atoms): 11 s on 16 vCPUs (Intel Xeon).", "melt, quench and vibrations of the glass with PET-MAD, 6 runs (114 atoms): 2,106 to 2,471 s each on 4 vCPUs (AMD EPYC).", "r²SCAN relaxation of the glass in the DFT code, 6 runs (114 atoms): 298 to 547 s each on 16 vCPUs (AMD EPYC).", "levels of the glass in the DFT code, once with HSE06 and twice with dielectric-dependent PBE0, 6 runs (114 atoms): 301 to 802 s each on 16 vCPUs (AMD EPYC, Intel Xeon).", "melt and quench of the insulator on the channel with PET-MAD, 10 runs (299 atoms): 786 to 2,031 s each on 16 vCPUs (AMD EPYC, Intel Xeon).", "r²SCAN relaxation of the stack in the DFT code, 10 runs (389 atoms): 421 to 1,405 s each on 16 vCPUs (AMD EPYC, Intel Xeon)."]}